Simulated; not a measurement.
{"formula": "RbTlCl2", "space_group": "P4/mmm", "property": "orbital make-up of the electronic states", "method": {"name": "r²SCAN+rVV10, with Löwdin's projections of the states", "program": "our DFT code", "known_error": "In our tests on 61 crystals, our DFT code and VASP agreed within 0.05 eV on a centre and 1 point on a share nine times in ten, but another choice of orbitals often changes a share by 10 to 60% of itself, and typically moves a centre by 0.1 eV, or by 0.3 for an early metal's d and 0.7 for a metal's p."}, "notes": ["Our DFT code projects the states on free atoms' orbitals, made orthogonal by Löwdin's method, and our own script averages over energy, so counts and shares are approximate.", "A shell's centre is the mean energy of the middle 80% of its filled states, over all its element's atoms, and its marks are the means around their 10% and 90% points. Its count includes its share of the bonds, so a formally empty shell has one too.", "Energies are from the valence-band top, and states are counted down to −17 eV. A shell may have gaps between its marks, so its centre is a mean and needn't be a level. Weight in a distant band can pull a mark far out, and the centre too.", "The shares of the highest filled and the lowest empty state are means over any states that are degenerate with them. Those within 0.3 eV can differ, since a flatter band nearby can outweigh that state.", "The rest of the states lies in shells that aren't named, such as most elements' outer s, or in no orbital, as between the atoms. Most metals' empty p shells aren't projected on, so their neighbours' counts and shares take in part of that weight.", "These states are calculated without spin–orbit coupling, which would split Rb 4p and Tl 6p.", "The remaining notes are on the crystal's structure and ground state.", "Without spin–orbit coupling, the gap in r²SCAN+rVV10 of a halide of Tl or Pb is typically about 10% too narrow.", "With spin–orbit coupling a gap in r²SCAN+rVV10 is usually too narrow, so it needn't be nearer the real one than the gap without."], "values": {"filled_shells": {"Rb 4p": {"electrons_per_atom": 6.0, "centre_eV": -9.62, "lower_mark_eV": -9.9, "upper_mark_eV": -9.5}, "Tl 6s": {"electrons_per_atom": 1.9, "centre_eV": -3.66, "lower_mark_eV": -5.1, "upper_mark_eV": -0.7}, "Tl 6p": {"electrons_per_atom": 0.8, "centre_eV": null, "lower_mark_eV": null, "upper_mark_eV": -1.6}, "Cl 3p": {"electrons_per_atom": 5.6, "centre_eV": -1.77, "lower_mark_eV": -2.9, "upper_mark_eV": -1.0}}, "shares_within_0.3_eV_of_the_valence_band_top_percent": {"Cl 3p": 65, "Tl 6s": 33, "Tl 6p": 2, "the rest": 1}, "shares_within_0.3_eV_of_the_conduction_band_bottom_percent": {"Tl 6p": 82, "Cl 3p": 3, "Tl 6s": 1, "the rest": 15}, "shares_of_the_highest_filled_state_percent": {"Cl 3p": 65, "Tl 6s": 34}, "shares_of_the_lowest_empty_state_percent": {"Tl 6p": 83, "the rest": 17}}, "structure": {"cell": {"a": 5.429, "c": 3.83}, "sites": [["Rb", "1a", 0, 0, 0], ["Tl", "1c", 0.5, 0.5, 0], ["Cl", "2e", 0, 0.5, 0.5]], "relaxed_in": "r²SCAN+rVV10", "starting_structure": "a calculated one from the Alexandria database"}, "ground_state": {"method": "r²SCAN+rVV10", "program": "our DFT code", "energy_above_hull_meV_per_atom": 1, "magnetic_order": "none"}, "notes_on_the_results": {"notes": ["Part of Tl 6p lies far down, among the s bands, which pull its lower mark down to −14.1 eV, and can pull its centre too, which comes out at −4.72 eV, so neither is given as a value.", "The highest energy at which Rb 4p holds most of the states is −9.35 eV, and the next band begins 3.70 eV above that."]}, "run_times": {"this_property": ["Our DFT code, r²SCAN+rVV10 single point with density of states (4 atoms, 175 k-points, 1,500-point k-mesh for the density of states): 16 s on 4 vCPUs (Intel Xeon)."]}}